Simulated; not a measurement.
{"formula": "CdAu2F8", "space_group": "P4/mcc", "property": "phonon spectrum", "method": {"name": "harmonic phonons by finite displacements in r²SCAN", "program": "The DFT code for the forces and phonopy 4.13 for the interpolation, with our own scripts for the force constants and sums", "known_error": "In our tests of r²SCAN on insulators without moments, the highest optical frequency at Γ, without any longitudinal shift, was typically 1.3% from the measured one (91 crystals) and the entropy at 298 K 1.2% (62), with nine in ten within about 6 and 4%, but one soft polar mode was 30% too low."}, "notes": ["The force constants are from frozen waves at 6 distinct wavevectors, on a superlattice that is at least 11 Å across.", "The LO–TO splitting is from Born charges and ε∞ found by perturbation theory with r²SCAN.", "The sums over the modes are given whether or not the crystal survives to each temperature, and leave out anharmonicity and thermal expansion.", "An instability between the calculated wavevectors could be missed, as could a weak one to a uniform strain.", "The Debye temperature is that of a Debye spectrum with the same mean frequency, and can lie far from the usual one, which rests on the sound waves.", "The dispersion's lines are in the reciprocal axes of the conventional cell, and run from Γ up to the wave that doubles the primitive cell. A point with * is interpolated, which is least sure for the lowest branches, and can make a real mode imaginary. At ζ = 0 the longitudinal modes have their shift for that direction.", "The values leave out spin–orbit coupling.", "The remaining notes are on the crystal's structure and ground state.", "In our tests on compounds of Rh, Ir, Pd, Pt or Au with oxygen or a halogen, the gap in r²SCAN was typically 30 to 50% narrower than HSE06's, which may itself be too wide.", "With spin–orbit coupling a gap in r²SCAN is usually too narrow, so it needn't be nearer the real one than the gap without."], "caution": "The crystal's structure or ground state is in some doubt; see the notes after the results.", "structure": {"cell": {"a": 5.755, "c": 10.317}, "sites": [["Cd", "2a", 0, 0, 0.25], ["Au", "4e", 0, 0.5, 0], ["F", "16n", 0.1468, 0.3073, 0.1302]], "relaxed_in": "r²SCAN", "starting_structure": "a measured one from the Crystallography Open Database"}, "values": {"has_imaginary_modes": false, "highest_frequency_cm-1": 642, "optical_frequencies_at_gamma_cm-1": [47, 47, 52, 52, 54, 64, 81, 81, 84, 89, 89, 97, 97, 118, 121, 121, 125, 143, 143, 149, 154, 179, 179, 212, 216, 217, 222, 222, 223, 227, 228, 229, 233, 239, 243, 243, 245, 248, 248, 258, 272, 276, 276, 282, 290, 297, 297, 538, 538, 558, 558, 563, 564, 564, 573, 574, 575, 579, 582, 590, 592, 592, 642], "frequencies_at_zone_boundary_cm-1": {"M": [28, 43, 47, 47, 60, 60, 66, 68, 68, 73, 75, 77, 87, 87, 89, 92, 110, 112, 113, 122, 122, 142, 174, 174, 177, 187, 213, 213, 215, 218, 227, 227, 229, 229, 234, 237, 243, 243, 244, 244, 252, 261, 261, 261, 278, 281, 281, 287, 290, 298, 539, 543, 550, 564, 564, 564, 573, 575, 575, 576, 582, 586, 586, 593, 593, 628], "Z": [28, 28, 28, 28, 52, 52, 59, 59, 72, 72, 72, 72, 93, 93, 93, 93, 127, 127, 127, 127, 137, 137, 151, 151, 202, 202, 202, 202, 218, 218, 218, 218, 228, 228, 231, 231, 241, 241, 245, 245, 245, 245, 267, 267, 288, 288, 288, 288, 288, 288, 544, 544, 544, 544, 567, 567, 580, 580, 582, 582, 582, 582, 584, 584, 638, 638], "A": [36, 36, 55, 55, 55, 55, 66, 66, 76, 76, 77, 77, 92, 92, 102, 102, 103, 103, 103, 103, 132, 132, 180, 180, 195, 195, 195, 195, 215, 215, 228, 228, 228, 228, 236, 236, 241, 241, 241, 241, 257, 257, 274, 274, 274, 274, 282, 282, 295, 295, 543, 543, 550, 550, 572, 572, 572, 572, 574, 574, 588, 588, 588, 588, 610, 610], "X": [38, 41, 49, 55, 55, 60, 64, 65, 67, 77, 77, 79, 80, 88, 88, 102, 104, 113, 114, 118, 118, 139, 177, 182, 186, 187, 188, 189, 203, 210, 215, 218, 228, 233, 240, 241, 250, 250, 250, 253, 255, 258, 261, 267, 275, 278, 284, 292, 295, 299, 542, 546, 546, 547, 566, 569, 574, 575, 581, 582, 584, 588, 591, 595, 612, 619], "R": [43, 43, 51, 51, 54, 54, 62, 62, 67, 67, 85, 85, 92, 92, 93, 93, 104, 104, 116, 116, 131, 131, 177, 177, 180, 180, 190, 190, 211, 211, 219, 219, 222, 222, 246, 246, 250, 250, 250, 250, 256, 256, 268, 268, 271, 271, 289, 289, 297, 297, 547, 547, 547, 547, 563, 563, 568, 568, 582, 582, 583, 583, 598, 598, 618, 618]}, "dispersion_cm-1": {"(ζ, 0, 0)": {"ζ = 0": [0, 0, 0, 47, 47, 52, 52, 54, 64, 81, 83, 84, 89, 89, 97, 101, 118, 121, 121, 125, 143, 149, 150, 154, 179, 179, 212, 216, 217, 222, 222, 223, 227, 228, 229, 233, 239, 243, 244, 245, 248, 255, 258, 272, 276, 277, 282, 290, 297, 309, 538, 538, 558, 558, 563, 564, 573, 574, 575, 579, 582, 583, 590, 592, 617, 642], "ζ = 1/4*": [23, 26, 36, 47, 55, 57, 58, 64, 67, 72, 76, 84, 87, 88, 93, 96, 119, 119, 120, 120, 123, 140, 164, 177, 177, 178, 203, 203, 207, 213, 223, 224, 227, 233, 234, 236, 241, 247, 248, 250, 251, 257, 258, 272, 277, 280, 282, 286, 298, 305, 540, 540, 550, 554, 565, 572, 574, 575, 577, 577, 583, 584, 587, 595, 618, 629], "ζ = 1/2": [38, 41, 49, 55, 55, 60, 64, 65, 67, 77, 77, 79, 80, 88, 88, 102, 104, 113, 114, 118, 118, 139, 177, 182, 186, 187, 188, 189, 203, 210, 215, 218, 228, 233, 240, 241, 250, 250, 250, 253, 255, 258, 261, 267, 275, 278, 284, 292, 295, 299, 542, 546, 546, 547, 566, 569, 574, 575, 581, 582, 584, 588, 591, 595, 612, 619]}, "(ζ, ζ, 0)": {"ζ = 0": [0, 0, 0, 47, 47, 52, 52, 54, 64, 81, 83, 84, 89, 89, 97, 101, 118, 121, 121, 125, 143, 149, 150, 154, 179, 179, 212, 216, 217, 222, 222, 223, 227, 228, 229, 233, 239, 243, 244, 245, 248, 255, 258, 272, 276, 277, 282, 290, 297, 309, 538, 538, 558, 558, 563, 564, 573, 574, 575, 579, 582, 583, 590, 592, 617, 642], "ζ = 1/4*": [31, 34, 45, 46, 57, 59, 63, 65, 68, 69, 76, 76, 85, 90, 93, 95, 110, 114, 120, 122, 129, 133, 166, 178, 180, 187, 200, 204, 208, 215, 222, 223, 229, 231, 233, 238, 243, 245, 247, 250, 253, 260, 260, 267, 277, 283, 283, 283, 296, 302, 539, 544, 545, 559, 566, 567, 570, 575, 578, 580, 582, 584, 587, 592, 619, 623], "ζ = 1/2": [28, 43, 47, 47, 60, 60, 66, 68, 68, 73, 75, 77, 87, 87, 89, 92, 110, 112, 113, 122, 122, 142, 174, 174, 177, 187, 213, 213, 215, 218, 227, 227, 229, 229, 234, 237, 243, 243, 244, 244, 252, 261, 261, 261, 278, 281, 281, 287, 290, 298, 539, 543, 550, 564, 564, 564, 573, 575, 575, 576, 582, 586, 586, 593, 593, 628]}, "(0, 0, ζ)": {"ζ = 0": [0, 0, 0, 47, 47, 52, 52, 54, 64, 81, 81, 84, 89, 89, 97, 97, 118, 121, 121, 143, 143, 149, 149, 154, 179, 179, 212, 216, 217, 222, 222, 223, 227, 229, 232, 233, 239, 243, 243, 245, 248, 248, 258, 272, 276, 276, 287, 290, 297, 297, 538, 538, 558, 558, 563, 564, 564, 574, 575, 579, 582, 590, 592, 592, 632, 642], "ζ = 1/4*": [15, 15, 27, 39, 39, 56, 62, 62, 63, 73, 78, 78, 88, 88, 98, 98, 121, 121, 125, 137, 137, 146, 149, 153, 187, 187, 214, 216, 216, 217, 218, 223, 224, 230, 232, 235, 236, 243, 243, 244, 247, 247, 261, 271, 280, 280, 287, 289, 294, 294, 540, 540, 551, 551, 564, 571, 572, 572, 578, 580, 582, 588, 590, 590, 634, 641], "ζ = 1/2": [28, 28, 28, 28, 52, 52, 59, 59, 72, 72, 72, 72, 93, 93, 93, 93, 127, 127, 127, 127, 137, 137, 151, 151, 202, 202, 202, 202, 218, 218, 218, 218, 228, 228, 231, 231, 241, 241, 245, 245, 245, 245, 267, 267, 288, 288, 288, 288, 288, 288, 544, 544, 544, 544, 567, 567, 580, 580, 582, 582, 582, 582, 584, 584, 638, 638]}}, "density_of_states": {"bin_width_cm-1": 40, "percent_of_modes": [3, 14, 12, 4, 7, 13, 15, 7, 0, 0, 0, 0, 0, 6, 15, 3, 0]}, "mean_frequency_cm-1": 268, "mean_frequency_by_element_cm-1": {"Cd": 129, "Au": 147, "F": 315}, "debye_temperature_of_the_mean_frequency_K": 513, "widest_gap_cm-1": 229, "branch_groups": [{"branches": 50, "range_cm-1": [0, 309], "kinetic_energy_percent": {"F": 67, "Au": 21, "Cd": 12}}, {"branches": 16, "range_cm-1": [538, 642], "kinetic_energy_percent": {"F": 92}}], "zero_point_energy_meV_per_atom": 49.8, "vibrational_free_energy_meV_per_atom": {"50 K": 49, "100 K": 45, "200 K": 30, "298 K": 5, "600 K": -111, "1000 K": -320}, "vibrational_entropy_J_per_K_mol_atoms": {"50 K": 3.8, "100 K": 9.9, "200 K": 20.4, "298 K": 28.2, "600 K": 44.0, "1000 K": 56.3}, "isochoric_heat_capacity_J_per_K_mol_atoms": {"50 K": 6.0, "100 K": 11.9, "200 K": 18.1, "298 K": 21.0, "600 K": 23.7, "1000 K": 24.5}, "isochoric_specific_heat_at_298_K_J_per_g_K": 0.35, "mean_on_site_force_constant_N_per_m": {"Cd": 138, "Au": 568, "F": 149}, "rms_displacement_along_one_axis_at_298_K_Å": {"Cd": 0.103, "Au": 0.102, "F": 0.141}, "rms_displacement_along_one_axis_at_0_K_Å": {"Cd": 0.039, "Au": 0.034, "F": 0.067}, "rms_displacement_by_axis_at_298_K_Å": {"Cd": {"c": 0.093, "perpendicular to c": 0.107}, "Au": {"c": 0.104, "perpendicular to c": 0.101}, "F": {"c": 0.143, "perpendicular to c": 0.14}}}, "ground_state": {"method": "r²SCAN", "program": "dft", "energy_above_hull_meV_per_atom": 0, "magnetic_order": "none"}, "notes_on_the_results": {"notes": ["The optical frequencies at Γ are without the shift of the longitudinal modes, which takes none above the highest.", "The zone's boundary is listed only where a wave doubles the cell. The softest mode there has 75% of its kinetic energy on Au and 25% on F, and moves the atoms mostly perpendicular to c.", "The remaining notes are on the crystal's structure and ground state.", "Learned potentials relaxed some other structures of this formula and put them higher, and DFT didn't calculate them, so one may still be lower."]}, "run_times": {"this_property": ["r²SCAN single point (22 atoms, 64 k-points): 20 s on 4 vCPUs (AMD EPYC).", "r²SCAN single point, 46 runs: from 12 s (22 atoms, 64 k-points) to 44 s (44 atoms, 32 k-points) on 16 vCPUs (AMD EPYC), summing to 21 min.", "r²SCAN DFPT permittivity and Born charges with their ground state (22 atoms, 75 k-points, further k-points of its own for the field's response): 29 s on 16 vCPUs (AMD EPYC).", "phonopy, phonon spectrum and thermal properties from given force constants (22 atoms): 5 s on 4 vCPUs (Intel Xeon).", "phonopy, phonon density of states from given force constants (22 atoms): 2 s on 4 vCPUs (Intel Xeon).", "phonopy, phonon dispersion from given force constants (22 atoms): 2 s on 4 vCPUs (Intel Xeon).", "Together these used 5.8 vCPU-hours."]}}